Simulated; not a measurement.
{"formula": "Ba3V2O8", "space_group": "R-3m", "property": "relaxed structure and ground state", "method": {"name": "BLYP", "program": "dft", "in_general": "The crystal is relaxed with density functional theory in a plane-wave PAW code, using BLYP, a GGA functional, with spin. DFT starts from a learned potential's guess (PET-MAD or PET-OMat) where that lies near the starting structure, and from the starting structure too where the guess goes far. A few collinear magnetic orders are tried wherever a moment survives, and the relaxation keeps the starting symmetry unless such an order lowers it. All this is at 0 K, for perfectly ordered crystals, without zero-point energy, spin–orbit coupling, a Hubbard U or long-range dispersion forces."}, "structure": {"cell": {"a": 5.954, "c": 21.611}, "sites": [["Ba", "3a", 0, 0, 0], ["Ba", "6c", 0, 0, 0.2057], ["V", "6c", 0, 0, 0.4069], ["O", "6c", 0, 0, 0.3275], ["O", "18h", 0.1593, 0.8407, 0.5665]], "relaxed_in": "BLYP", "starting_structure": "a measured one from the Crystallography Open Database", "before_relaxation": {"space_group": "R-3m", "cell": {"a": 5.773, "c": 21.339}, "sites": [["Ba", "3a", 0, 0, 0], ["Ba", "6c", 0, 0, 0.2051], ["V", "6c", 0, 0, 0.4073], ["O", "6c", 0, 0, 0.3282], ["O", "18h", 0.1616, 0.8384, 0.5655]]}}, "values": {"volume_Å3_per_atom": 17.01, "density_g_per_cm3": 4.82, "formation_energy_eV_per_atom": -3.039, "band_gap_eV": 3.62, "least_direct_gap_eV": 3.78, "magnetic_order": "none"}, "measured": ["Measured at an unlisted temperature: a = 5.773 Å and c = 21.339 Å (Solid State Sciences 10, 370, 2008; COD 9017819). The relaxed volume is 7.7% larger. In the measured cell, the relaxed fractional coordinates put every atom within 0.04 Å of its measured place."], "notes_on_the_results": {"notes": ["Relaxed Ba₃V₂O₈: space group R-3m, 13 atoms in the primitive cell, 17.01 Å³ per atom, 4.82 g/cm³", "Neighbours: Ba1 has 12 O (6 at 2.81 and 6 at 3.44 Å). Ba2 has 10 O (1 at 2.63, 3 at 2.90 and 6 at 3.04 Å). V has 4 O (1 at 1.72 and 3 at 1.74 Å) [VO₄ tetrahedron]. O1 has 1 V at 1.72 Å and 4 Ba (1 at 2.63 and 3 at 3.44 Å). O2 has 1 V at 1.74 Å and 4 Ba (1 at 2.81, 1 at 2.90 and 2 at 3.04 Å). The shortest Ba–V distance is 3.63 Å and Ba–Ba 3.83 Å.", "Formation energy: −3.039 eV per atom, from bcc Ba (space group Im-3m), bcc V (space group Im-3m) and O₂ molecules.", "Magnetism: no moments survive from a start with parallel spins.", "Band gap (BLYP): 3.62 eV, indirect, from the zone-boundary point k = (0, 0, 1.5) to the zone-boundary point k = (0.5, 0, 0.5). The least direct gap is 3.78 eV, at the zone-boundary point k = (0.5, 0, 0.5). Here k is in the reciprocal axes of the conventional cell."]}, "run_times": {"this_calculation": ["BLYP single point, 2 runs (13 atoms): 6 s (50 k-points, spin-polarised) and 13 s (196 k-points) on 4 vCPUs (AMD EPYC).", "BLYP relaxation (13 atoms, 50 k-points, 6 steps): 9 s on 4 vCPUs (AMD EPYC).", "BLYP single point with band energies, 3 runs (13 atoms, 50 k-points): from 5 s (bands at 11 k-points) to 11 s (bands at 49 k-points) on 4 vCPUs (AMD EPYC), summing to 24 s.", "Together these used 3.5 vCPU-minutes."]}}